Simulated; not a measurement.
{"formula": "C18H20Au2N8", "space_group": "P-1", "property": "relaxed structure and formation energy", "method": {"name": "r²SCAN+rVV10", "program": "dft", "known_error": "On molecular and organic crystals with hydrogen in our tests, none with a Hubbard U, it put 14 formation energies 0.1 eV per atom below their measured enthalpies, and made volumes 5% too small, on average. Its competing phases and elements may have used any of our builds. Put on one zero, their energies agreed within 0.13 meV per atom in nine of ten, but about one magnetic run in fifty ended in another state."}, "notes": ["The values with spin–orbit coupling rest on a further run, with no atom moved. All the others leave it out.", "The hull is built from a list of measured and predicted phases of these elements, in the same method. Most of those were relaxed by a learned potential and then loosely by DFT, which in a few left the potential's cell as it was.", "In our tests the cohesive energies of 22 transition metals missed by 0.4 eV per atom on average, and a compound carries its elements' errors in proportion.", "The formation energy leaves out zero-point energy, which matters with so much hydrogen, and in our tests those of compounds rich in N–H bonds lay 0.06 to 0.19 eV per atom below their measured enthalpies.", "The cohesive energy is relative to free atoms, and not to free molecules.", "An organic compound can lie far above the hull and still keep, since its bonds change only over high barriers.", "The groups are judged by their atoms' distances, and leave out bonds to metals.", "A label such as C1 counts that element's sites, in the structure's order.", "The formation energy is relative to fcc Au, graphite, N₂ molecules and H₂ molecules.", "Our list of phases has no other structure of this formula, so none was compared.", "In a crystal of molecules, the gap in r²SCAN+rVV10 was typically 35 to 45% narrower than by G₀W₀ in our tests."], "caution": "Some of these results are doubtful; see the notes after them.", "structure": {"cell": {"a": 6.813, "b": 6.831, "c": 10.79, "alpha": 93.93, "beta": 96.33, "gamma": 70.02}, "sites": [["Au", "2i", 0.2788, 0.0607, 0.4177], ["C", "2i", 0.045, 0.6458, 0.0851], ["C", "2i", 0.1088, 0.2045, 0.5552], ["C", "2i", 0.1438, 0.2995, 0.9888], ["C", "2i", 0.1893, 0.4448, 0.074], ["C", "2i", 0.2367, 0.8042, 0.8253], ["C", "2i", 0.2258, 0.6295, 0.7329], ["C", "2i", 0.3941, 0.9353, 0.2598], ["C", "2i", 0.3911, 0.3856, 0.1514], ["C", "2i", 0.5929, 0.4246, 0.3474], ["N", "2i", -0.0155, 0.2951, 0.6229], ["N", "2i", 0.3968, 0.4532, 0.2686], ["N", "2i", 0.4373, 0.8686, 0.1606], ["N", "2i", 0.439, 0.7349, 0.8993], ["H", "2i", 0.0826, 0.7587, 0.1498], ["H", "2i", 0.1142, 0.8421, 0.8889], ["H", "2i", 0.2579, 0.5407, 0.3038], ["H", "2i", 0.0782, 0.6763, 0.6738], ["H", "2i", 0.2553, 0.1433, 0.9826], ["H", "2i", 0.2208, 0.9453, 0.7766], ["H", "2i", 0.2348, 0.4926, 0.783], ["H", "2i", 0.4498, 0.7745, 0.9927], ["H", "2i", 0.5764, 0.57, 0.4011], ["H", "2i", 0.6167, 0.3011, 0.4132]], "relaxed_in": "r²SCAN+rVV10", "before_relaxation": {"source": "a measured one from the Crystallography Open Database", "space_group": "P-1", "cell": {"a": 6.75, "b": 7.37, "c": 11.214, "alpha": 87.51, "beta": 85.61, "gamma": 67.27}, "sites": [["Au", "2i", 0.2484, 0.0395, 0.388], ["C", "2i", 0.0091, 0.6369, 0.0787], ["C", "2i", 0.1575, 0.1821, 0.5419], ["C", "2i", 0.1582, 0.3104, 0.9962], ["C", "2i", 0.1686, 0.4467, 0.0751], ["C", "2i", 0.2751, 0.7975, 0.8074], ["C", "2i", 0.3032, 0.6323, 0.7217], ["C", "2i", 0.3225, 0.9164, 0.2281], ["C", "2i", 0.3476, 0.3903, 0.1556], ["C", "2i", 0.4789, 0.4293, 0.3477], ["N", "2i", 0.0968, 0.2741, 0.6269], ["N", "2i", 0.3093, 0.4572, 0.2653], ["N", "2i", 0.3584, 0.853, 0.1334], ["N", "2i", 0.4579, 0.7282, 0.8845], ["H", "2i", 0.0159, 0.73, 0.1326], ["H", "2i", 0.138, 0.8313, 0.8567], ["H", "2i", 0.1746, 0.5224, 0.2909], ["H", "2i", 0.1872, 0.678, 0.6652], ["H", "2i", 0.2662, 0.1811, 0.9939], ["H", "2i", 0.2719, 0.9165, 0.7616], ["H", "2i", 0.2928, 0.5181, 0.7675], ["H", "2i", 0.4371, 0.7667, 0.9593], ["H", "2i", 0.4481, 0.5535, 0.3899], ["H", "2i", 0.4813, 0.3268, 0.4083]]}}, "values": {"formation_energy_eV_per_atom": -0.01, "energy_above_hull_meV_per_atom": 196, "cohesive_energy_eV_per_atom": 4.83, "band_gap_eV": 3.07, "gap_is_direct": true, "least_direct_gap_eV": 3.07, "density_g_per_cm3": 2.63, "volume_Å3_per_atom": 9.77, "magnetic_order": "none", "formation_energy_with_spin_orbit_eV_per_atom": -0.01, "band_gap_with_spin_orbit_eV": 2.98, "least_direct_gap_with_spin_orbit_eV": 2.98, "covalent_groups_of_non_metals_per_formula_unit": {"C14H20N4": 1, "CN": 4}, "dimensions_of_bonding": 0, "is_polar": false, "nearest_neighbours_Å": {"N–H": 1.03, "C–H": 1.08, "C–N": 1.16, "C–C": 1.38, "Au–C": 1.97}, "neighbours": {"Au": "2 C at 1.97 and 1.98 Å (168° apart)", "C1 and C3": "1 H at 1.08 Å and 2 C at 1.38 to 1.40 Å (C–C–C 120°)", "C2 and C7": "1 N at 1.16 Å and 1 Au at 1.97 to 1.98 Å (N–C–Au 170 to 172°)", "C4": "3 C (2 at 1.40 and 1 at 1.47 Å)", "C5 and C9": "2 H at 1.09 to 1.10 Å (108 to 109° apart), 1 N at 1.46 Å and 1 C at 1.51 to 1.52 Å (N–C–C 108 to 110°)", "C6": "2 H at 1.09 Å (108° apart) and 2 C at 1.51 and 1.52 Å (C–C–C 109°)", "C8": "2 N at 1.32 Å (122° apart) and 1 C at 1.47 Å", "N1 and N3": "1 C at 1.16 Å", "N2 and N4": "1 H at 1.03 Å and 2 C at 1.32 to 1.46 Å (C–N–C 121 to 123°)", "H1, H2, H4, H5, H6, H7, H9 and H10": "1 C at 1.08 to 1.10 Å", "H3 and H8": "1 N at 1.03 Å, facing 1 N at 1.87 to 1.88 Å (N–H···N 173 to 176°)"}, "shortest_distances_of_other_pairs_Å": {"Au–Au": 3.2}, "lowest_mixture_of_other_formulas": [{"formula": "NH3", "space_group": "P2_13", "share_of_atoms": 0.5, "formation_energy_eV_per_atom": -0.365, "structure_is_from": "the Materials Project"}, {"formula": "C", "share_of_atoms": 0.354}, {"formula": "C3H6N6", "space_group": "P2_1/c", "share_of_atoms": 0.104, "formation_energy_eV_per_atom": -0.23}, {"formula": "Au", "share_of_atoms": 0.042}], "energy_above_that_mixture_meV_per_atom": 196}, "measured": ["The calculation began from the structure of COD 7111467 (Paraschiv et al., Chemical Communications, 2004, doi:10.1039/b410459p).", "Measured: volume 10.69 Å³/atom (173 K, diffraction)."], "notes_on_the_results": {"notes": ["DFT reaches this structure both by itself and after a learned potential has taken the relaxation's first steps. No distortion of lower symmetry was looked for, except any that an order of spins or orbitals brings, so the crystal may be unstable against one.", "The crystal's relaxation moved far from the starting structure.", "Its volume ends 9% smaller and its cell's b ends 7% shorter than in the measured structure from which it began. The calculation leaves out thermal and zero-point expansion.", "The strongest bonds, judged by their lengths, form separate C₁₄H₂₀N₄ and AuC₂N₂ groups, and the shortest contact between those is N–H at 1.87 Å. Between atoms other than H it is N–N at 2.90 Å.", "No moments survive from a start with parallel spins.", "The band gap is direct, at the zone-boundary point k = (0, 0.5, 0). Here k is in the reciprocal axes of the conventional cell."]}, "run_times": {"relaxation_and_ground_state": ["The learned potential PET-MAD, first guess at the structure, which DFT may not use (48 atoms): 37 s on 4 vCPUs (AMD EPYC).", "r²SCAN+rVV10 single point, 3 runs (48 atoms, 18 k-points): from 7 s to 15 s (spin-polarised) on 16 vCPUs, summing to 34 s.", "r²SCAN+rVV10 relaxation, 5 runs (48 atoms): from 8 s (18 k-points, 2 steps) to 38 s (18 k-points, 18 steps) on 16 vCPUs, summing to 1.8 min.", "r²SCAN+rVV10 single point with band energies, 2 runs (48 atoms, 24 k-points): 10 s (bands at 25 k-points) and 18 s (bands at 91 k-points) on 16 vCPUs (AMD EPYC).", "r²SCAN+rVV10+SOC single point with band energies (48 atoms, 18 k-points, bands at 13 k-points): 19 s on 16 vCPUs (AMD EPYC).", "Together these used 53 vCPU-minutes."]}}